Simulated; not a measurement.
{"formula": "C9H12BNO4", "space_group": "P2_1", "property": "relaxed structure and formation energy", "method": {"name": "r²SCAN+rVV10", "program": "dft", "known_error": "On molecular and organic crystals with hydrogen in our tests, none with a Hubbard U, it put 14 formation energies 0.1 eV per atom below their measured enthalpies, and made volumes 5% too small, on average. Its competing phases and elements may have used any of our builds. Put on one zero, their energies agreed within 0.13 meV per atom in nine of ten, but about one magnetic run in fifty ended in another state."}, "notes": ["The hull is built from a list of measured and predicted phases of these elements, in the same method. Most of those were relaxed by a learned potential and then loosely by DFT, which in a few left the potential's cell as it was.", "The formation energy leaves out zero-point energy, which matters with so much hydrogen, and in our tests those of compounds rich in N–H bonds lay 0.06 to 0.19 eV per atom below their measured enthalpies.", "The cohesive energy is relative to free atoms, and not to free molecules.", "An organic compound can lie far above the hull and still keep, since its bonds change only over high barriers.", "The groups are judged by their atoms' distances, and leave out bonds to metals.", "A label such as C1 counts that element's sites, in the structure's order.", "The formation energy is relative to graphite, H₂ molecules, α-rhombohedral B, O₂ molecules and N₂ molecules.", "Our list of phases has no other structure of this formula, so none was compared.", "In a crystal of molecules, the gap in r²SCAN+rVV10 was typically 35 to 45% narrower than by G₀W₀ in our tests."], "structure": {"cell": {"a": 5.253, "b": 7.122, "c": 12.051, "beta": 104.43}, "sites": [["C", "2a", 0.028, 0, 0.1178], ["C", "2a", 0.047, 0.0477, 0.4921], ["C", "2a", 0.0658, 0.9974, 0.0078], ["C", "2a", 0.1042, 0.0904, 0.376], ["C", "2a", 0.1586, 0.9016, 0.3259], ["C", "2a", 0.2044, 0.9102, 0.2081], ["C", "2a", 0.2826, 0.9058, 0.984], ["C", "2a", 0.4227, 0.8218, 0.1859], ["C", "2a", 0.4603, 0.8201, 0.0758], ["H", "2a", -0.0107, 0.8113, 0.3242], ["H", "2a", 0.0651, 0.6604, 0.6791], ["H", "2a", 0.0751, 0.5663, 0.0615], ["H", "2a", 0.1442, 0.5687, 0.8669], ["H", "2a", 0.1653, 0.993, 0.6983], ["H", "2a", 0.2985, 0.3424, 0.43], ["H", "2a", 0.3275, 0.8354, 0.3843], ["H", "2a", 0.3666, 0.2502, 0.9374], ["H", "2a", 0.3654, 0.2565, 0.311], ["H", "2a", 0.3557, 0.253, 0.1109], ["H", "2a", 0.4395, 0.2514, 0.7446], ["H", "2a", 0.5046, 0.1553, 0.4356], ["B", "2a", 0.312, 0.9019, 0.8576], ["O", "2a", 0.1243, 0.9849, 0.7748], ["O", "2a", 0.1904, 0.5189, 0.509], ["O", "2a", 0.2415, 0.0324, 0.5765], ["O", "2a", 0.4827, 0.3119, 0.1731], ["N", "2a", 0.3339, 0.2192, 0.3892]], "relaxed_in": "r²SCAN+rVV10", "before_relaxation": {"source": "a measured one from the Crystallography Open Database", "space_group": "P2_1", "cell": {"a": 5.347, "b": 7.323, "c": 12.171, "beta": 102.38}, "sites": [["C", "2a", 0.0341, 0, 0.1189], ["C", "2a", 0.0452, 0.0384, 0.4916], ["C", "2a", 0.0704, 0.9976, 0.009], ["C", "2a", 0.1095, 0.084, 0.3773], ["C", "2a", 0.162, 0.9019, 0.3239], ["C", "2a", 0.2072, 0.9127, 0.2059], ["C", "2a", 0.2808, 0.9076, 0.9815], ["C", "2a", 0.4202, 0.8267, 0.1798], ["C", "2a", 0.4555, 0.8244, 0.0695], ["H", "2a", 0.003, 0.8239, 0.3176], ["H", "2a", 0.03, 0.6439, 0.6639], ["H", "2a", 0.055, 0.5579, 0.047], ["H", "2a", 0.099, 0.5639, 0.8644], ["H", "2a", 0.152, 0.9919, 0.7063], ["H", "2a", 0.316, 0.3059, 0.4288], ["H", "2a", 0.318, 0.8379, 0.3732], ["H", "2a", 0.4, 0.2659, 0.9392], ["H", "2a", 0.401, 0.2419, 0.3216], ["H", "2a", 0.409, 0.2719, 0.132], ["H", "2a", 0.459, 0.2719, 0.7563], ["H", "2a", 0.489, 0.1469, 0.4372], ["B", "2a", 0.3094, 0.9024, 0.8549], ["O", "2a", 0.1286, 0.984, 0.7764], ["O", "2a", 0.1864, 0.5088, 0.5091], ["O", "2a", 0.2295, 0.0248, 0.5737], ["O", "2a", 0.4933, 0.3129, 0.1786], ["N", "2a", 0.3382, 0.2074, 0.3931]]}}, "values": {"formation_energy_eV_per_atom": -0.508, "energy_above_hull_meV_per_atom": 143, "cohesive_energy_eV_per_atom": 4.95, "band_gap_eV": 4.02, "gap_is_direct": false, "least_direct_gap_eV": 4.09, "density_g_per_cm3": 1.59, "volume_Å3_per_atom": 8.09, "magnetic_order": "none", "covalent_groups_of_non_metals_per_formula_unit": {"C9H12BNO4": 1}, "dimensions_of_bonding": 0, "is_polar": true, "nearest_neighbours_Å": {"H–O": 0.97, "H–N": 1.03, "C–H": 1.08, "C–O": 1.25, "B–O": 1.35, "C–C": 1.39}, "neighbours": {"C1, C3, C8 and C9": "1 H at 1.08 to 1.09 Å and 2 C at 1.39 to 1.40 Å (C–C–C 121 to 122°)", "C2": "2 O at 1.25 and 1.26 Å (127° apart) and 1 C at 1.53 Å", "C4": "1 H at 1.09 Å, 1 N at 1.49 Å and 2 C at 1.53 Å", "C5": "2 H at 1.09 Å (106° apart) and 2 C at 1.50 and 1.53 Å (C–C–C 115°)", "C6": "3 C (1 at 1.39, 1 at 1.40 and 1 at 1.50 Å)", "C7": "2 C at 1.40 Å (117° apart) and 1 B at 1.57 Å", "H1, H2, H3, H4, H7, H8 and H11": "1 C at 1.08 to 1.09 Å", "H5": "1 O at 1.00 Å, facing 1 O at 1.64 Å (O–H···O 173°)", "H6, H9 and H12": "1 N at 1.03 to 1.04 Å, facing 1 O at 1.75 to 1.95 Å (N–H···O 168 to 171°)", "H10": "1 O at 0.97 Å", "B": "2 O at 1.35 and 1.38 Å (119° apart) and 1 C at 1.57 Å", "O1 and O4": "1 H at 0.97 to 1.00 Å and 1 B at 1.35 to 1.38 Å", "O2 and O3": "1 C at 1.25 to 1.26 Å", "N": "3 H (1 at 1.03 and 2 at 1.04 Å) and 1 C at 1.49 Å"}, "lowest_mixture_of_other_formulas": [{"formula": "(NH4)2B4O5(OH)4·2H2O", "space_group": "P2_1", "share_of_atoms": 0.306, "formation_energy_eV_per_atom": -1.398}, {"formula": "C", "share_of_atoms": 0.296}, {"formula": "CH4", "space_group": "I-43m", "share_of_atoms": 0.185, "formation_energy_eV_per_atom": -0.258, "structure_is_from": "the Materials Project"}, {"formula": "NH3·H2O", "space_group": "Pbca", "share_of_atoms": 0.13, "formation_energy_eV_per_atom": -0.675}, {"formula": "H2O", "space_group": "R-3", "share_of_atoms": 0.083, "formation_energy_eV_per_atom": -1.067, "structure_is_from": "the Materials Project"}], "energy_above_that_mixture_meV_per_atom": 143}, "measured": ["Measured at 293 K: a = 5.347 Å, b = 7.323 Å, c = 12.171 Å and β = 102.38° (Shull et al., Journal of the Chemical Society, Perkin Transactions 2, 2000; COD 7203877). The relaxed volume is 6.2% smaller. In the measured cell, the relaxed fractional coordinates put every atom but H within 0.09 Å of its measured place, and every H within 0.38 Å. A measured place of H is often rough, above all where it was found with X-rays, which hardly see H and put it too near the atom that it is bonded to."], "notes_on_the_results": {"notes": ["DFT reaches this structure both by itself and after a learned potential has taken the relaxation's first steps. No distortion of lower symmetry was looked for, except any that an order of spins or orbitals brings, so the crystal may be unstable against one.", "Its volume ends 6% smaller than in the measured structure from which it began. The calculation leaves out thermal and zero-point expansion.", "The strongest bonds, judged by their lengths, form separate C₉H₁₂BO₄N groups, and the shortest contact between those is H–O at 1.64 Å. Between atoms other than H it is O–O at 2.63 Å.", "No moments survive from a start with parallel spins.", "The band gap is indirect, from the zone-boundary point k = (0.5, 0, 0) to a point near k = (0.28, 0, 0.12). At their nearest, the two edges' k-points lie 0.26 Å⁻¹ apart. The least direct gap lies at a point near k = (0.43, 0, 0.17). Here k is in the reciprocal axes of the conventional cell."]}, "run_times": {"relaxation_and_ground_state": ["The learned potential PET-MAD, first guess at the structure, which DFT may not use (54 atoms): 24 s on 4 vCPUs (Intel Xeon).", "r²SCAN+rVV10 single point, 2 runs (54 atoms, 24 k-points, spin-polarised): 9 to 16 s each on 16 vCPUs (AMD EPYC).", "r²SCAN+rVV10 relaxation, 3 runs (54 atoms): from 13 s (96 k-points, 2 steps) to 31 s (24 k-points, 11 steps) on 16 vCPUs (AMD EPYC), summing to 61 s.", "r²SCAN+rVV10 single point with band energies, 3 runs (54 atoms, 24 k-points): from 10 s (bands at 10 k-points) to 30 s (bands at 76 k-points) on 16 vCPUs (AMD EPYC), summing to 55 s.", "Together these used 39 vCPU-minutes."]}}